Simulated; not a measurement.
{"formula": "Dy6IrO12", "space_group": "R-3", "property": "band gap", "method": {"name": "HSE06, without phonons or spin–orbit coupling", "program": "our DFT code", "known_error": "In our one test on a magnet of a 4d or 5d metal HSE06's gap was about 2 eV wider than the measured one, and in 44 magnetic insulators of 3d metals it missed by 0.7 eV on average."}, "notes": ["Whether the gap is direct is judged in the zone of the magnetic cell, which is twice as large as the crystal's primitive cell and folds its bands.", "Real 4f levels can lie within the gap, and absorb light below it.", "Spin–orbit coupling, which is left out, may change this gap.", "The remaining notes are on the crystal's structure and ground state.", "Dy is calculated as trivalent, with its 4f electrons held in the core, so their moment and levels are left out. Its PAW file is pslibrary's, regenerated with an added f projector that was set by agreement with VASP.", "The ground state's values with spin–orbit coupling are our DFT code's without it, plus the changes that VASP finds in r²SCAN, since our DFT code can't add it with our PAW files that hold 4f electrons in the core.", "The magnetic orders were compared without spin–orbit coupling, which is strong on Ir, and can change which is lowest.", "r²SCAN can choose the wrong magnetic order, or give one to a crystal that really has none."], "caution": "The crystal's structure or ground state is in some doubt; see the notes after the results.", "values": {"band_gap_eV": 2.1, "gap_type": "indirect, but nearly direct", "least_direct_gap_eV": 2.13, "band_gap_with_spin_orbit_eV": null}, "structure": {"cell": {"a": 9.743, "c": 9.305}, "sites": [["Dy", "18f", 0.0431, 0.2554, 0.6437], ["Ir", "3a", 0, 0, 0], ["O", "18f", 0.0336, 0.2239, 0.4011], ["O", "18f", 0.0414, 0.1864, 0.8892]], "relaxed_in": "r²SCAN", "starting_structure": "a calculated one from the Alexandria database"}, "ground_state": {"method": "r²SCAN", "program": "our DFT code", "energy_above_hull_meV_per_atom": 0, "band_gap_eV": 1.04, "band_gap_with_spin_orbit_eV": 0.87, "magnetic_order_without_4f_moments": "antiferromagnetic"}, "notes_on_the_results": {"notes": ["HSE06 with spin–orbit coupling isn't set up here for magnets. The change that the coupling makes in VASP's r²SCAN would leave a gap of 1.93 eV, but what it does to this partly filled shell there needn't hold in HSE06.", "The remaining notes are on the crystal's structure and ground state.", "The ground state's band edges weren't searched for again with spin–orbit coupling, so its gap with that may be too wide."]}, "run_times": {"this_property": ["Our DFT code, HSE06 single point with band energies (38 atoms, 18 k-points, bands at 9 k-points, spin-polarised): 17 min on 32 vCPUs (Intel Xeon)."]}}